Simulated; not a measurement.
{"formula": "CsFePO4·6H2O", "space_group": "Imm2", "property": "electric field gradients and quadrupole couplings", "method": {"name": "r²SCAN+U (U = 2.5 eV on Fe)", "program": "dft", "known_error": "In our tests on 74 crystals, none a known magnet or with a U, 83 quadrupole couplings lay typically 10% from the measured ones, but small ones can be far off, and in four salts with nearly degenerate d orbitals Fe's Mössbauer splittings were mostly 1.6 to 3 times too large."}, "notes": ["The gradients are for atoms at rest. Vzz is the tensor's principal value of largest size. A coupling is the size of eQVzz/h, for the isotope's tabulated quadrupole moment Q (Stone, IAEA, INDC(NDS)-0833, 2021). A site's number counts its element's sites in the structure's order.", "The gradients are those of the magnetic state, whose order, uneven filling of the orbitals or slight distortion can give a site a gradient or an asymmetry that the structure's symmetry forbids. Where it makes a site's atoms differ, the largest is given. An NQR line leaves out the hyperfine field of that order, which would split it.", "Our tests had no ²H. Where water or a CH₃, NH₃ or NH₄ group turns, a measured coupling is an average, and can be far smaller.", "The remaining notes are on the crystal's structure and ground state.", "In our tests on oxides, the gap in r²SCAN with a U missed measured ones by 0.5 eV on average, and was about as often too wide as too narrow.", "r²SCAN+U can choose the wrong magnetic order, or give one to a crystal that really has none.", "With a U, an order of the d orbitals can distort a crystal far more than it really does."], "caution": "Some of these results are doubtful; see the notes after them.", "structure": {"cell": {"a": 6.942, "b": 7.243, "c": 10.116}, "sites": [["Cs", "2a", 0, 0, 0], ["Fe", "2b", 0, 0.5, 0.2661], ["H", "4c", 0.3834, 0, 0.4954], ["H", "4d", 0, 0.3842, 0.5258], ["H", "8e", 0.1732, 0.1992, 0.6993], ["H", "8e", 0.215, 0.1833, 0.3159], ["P", "2a", 0, 0, 0.4976], ["O", "2b", 0, 0.5, 0.0518], ["O", "2b", 0, 0.5, 0.4739], ["O", "4c", 0.1814, 0, 0.4088], ["O", "4d", 0, 0.174, 0.5862], ["O", "8e", 0.2268, 0.3032, 0.269]], "relaxed_in": "r²SCAN+U (U = 2.5 eV on Fe)", "starting_structure": "a calculated one from the Materials Project"}, "values": {"sites": {"Cs": {"Vzz_1e21_V_per_m2": 1.55, "asymmetry": 0.79, "isotope": "133Cs", "quadrupole_coupling_size_MHz": 0.129, "highest_NQR_line_MHz": 0.026}, "Fe": {"Vzz_1e21_V_per_m2": 20.3, "asymmetry": 0.02}, "H1": {"Vzz_1e21_V_per_m2": 2.95, "asymmetry": 0.16, "isotope": "2H", "quadrupole_coupling_size_MHz": 0.204, "highest_NQR_line_MHz": 0.161}, "H2": {"Vzz_1e21_V_per_m2": 2.96, "asymmetry": 0.13, "isotope": "2H", "quadrupole_coupling_size_MHz": 0.205, "highest_NQR_line_MHz": 0.16}, "H3": {"Vzz_1e21_V_per_m2": 2.97, "asymmetry": 0.14, "isotope": "2H", "quadrupole_coupling_size_MHz": 0.205, "highest_NQR_line_MHz": 0.161}, "H4": {"Vzz_1e21_V_per_m2": 2.85, "asymmetry": 0.15, "isotope": "2H", "quadrupole_coupling_size_MHz": 0.197, "highest_NQR_line_MHz": 0.155}, "P": {"Vzz_1e21_V_per_m2": -0.102, "asymmetry": 0.97}, "O1": {"Vzz_1e21_V_per_m2": -13.1, "asymmetry": 0.68, "Vzz_axis": "along b", "isotope": "17O", "quadrupole_coupling_size_MHz": 8.1, "highest_NQR_line_MHz": 2.26}, "O2": {"Vzz_1e21_V_per_m2": -12.6, "asymmetry": 0.78, "Vzz_axis": "along a", "isotope": "17O", "quadrupole_coupling_size_MHz": 7.79, "highest_NQR_line_MHz": 2.14}, "O3": {"Vzz_1e21_V_per_m2": 8.38, "asymmetry": 0.03, "Vzz_axis": "towards a neighbouring P", "isotope": "17O", "quadrupole_coupling_size_MHz": 5.19, "highest_NQR_line_MHz": 1.56}, "O4": {"Vzz_1e21_V_per_m2": 8.7, "asymmetry": 0.03, "Vzz_axis": "towards a neighbouring P", "isotope": "17O", "quadrupole_coupling_size_MHz": 5.39, "highest_NQR_line_MHz": 1.62}, "O5": {"Vzz_1e21_V_per_m2": -12.6, "asymmetry": 0.75, "Vzz_axis": "at 87° to the line to its nearest atom, an H", "isotope": "17O", "quadrupole_coupling_size_MHz": 7.82, "highest_NQR_line_MHz": 2.16}}}, "ground_state": {"method": "r²SCAN+U", "program": "dft", "energy_above_hull_meV_per_atom": 0, "magnetic_order": "ferromagnetic", "kind_of_order_is_decided_in_this_method": false}, "notes_on_the_results": {"notes": ["By Löwdin's projections, O1's p orbital along the axis of Vzz holds 1.93 electrons, and the two across it 1.60 each on average; O2's p orbital along the axis of Vzz holds 1.92 electrons, and the two across it 1.60 each on average; O5's p orbital along the axis of Vzz holds 1.92 electrons, and the two across it 1.60 each on average. These counts move charge from anions to cations, so they compare only between sites with like neighbours, and to about 0.03 electron. In our tests such counts followed large changes of a gradient, but not always those of about 10%.", "Where the asymmetry is near 1, Vzz's sign and axis say little.", "The remaining notes are on the crystal's structure and ground state.", "The crystal's relaxation began in space group F-43m with 25 atoms in the primitive cell, and didn't keep that symmetry.", "The lowest calculated mixture of competing phases rests on the fitted energy of Fe, with which that metal's compounds are usually off by 0.1 eV for each of its atoms, and seldom by over 0.3. Alloys and other metal-rich compounds of Fe are left out in r²SCAN+U, and one of them might lower the mixture.", "The magnetic order is undecided, since the lowest states are too close to rank with confidence.", "The electrons with a U may settle in several states, and this is the lowest that a search found in this cell."]}, "run_times": {"this_property": ["r²SCAN+U single point with electric field gradients (25 atoms, 144 k-points, spin-polarised): 21 s on 16 vCPUs (AMD EPYC).", "r²SCAN+U single point (25 atoms, 144 k-points, spin-polarised): 35 s on 16 vCPUs (AMD EPYC).", "Together these used 15 vCPU-minutes."]}}